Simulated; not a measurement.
{"formula": "C25H31O2Rh", "space_group": "P1", "property": "electric field gradients and quadrupole couplings", "method": {"name": "r²SCAN+rVV10", "program": "dft", "known_error": "In our tests on 74 crystals, 83 quadrupole couplings of various elements lay typically 10% from the measured ones, and within 25% four times in five, though small ones can be far off."}, "notes": ["The gradients are for atoms at rest. Vzz is the tensor's principal value of largest size. A coupling is the size of eQVzz/h, for the isotope's tabulated quadrupole moment Q (Stone, IAEA, INDC(NDS)-0833, 2021). A site's number counts its element's sites in the structure's order.", "Our tests had no ²H. Where water or a CH₃, NH₃ or NH₄ group turns, a measured coupling is an average, and can be far smaller.", "The remaining notes are on the crystal's structure and ground state.", "In a crystal of molecules, the gap in r²SCAN+rVV10 was typically 35 to 45% narrower than by G₀W₀ in our tests."], "caution": "Some of these results are doubtful; see the notes after them.", "structure": {"cell": {"a": 6.205, "b": 8.365, "c": 10.034, "alpha": 72.69, "beta": 84.49, "gamma": 89.39}, "sites": [["Rh", "1a", -0.0039, -0.0017, 0.0025], ["H", "1a", 0.05, 0.0491, 0.3679], ["H", "1a", 0.1211, 0.2738, 0.1675], ["H", "1a", 0.0928, 0.7173, 0.7012], ["H", "1a", 0.1394, 0.8495, 0.2479], ["H", "1a", 0.2096, 0.6689, 0.5506], ["H", "1a", 0.1906, 0.5138, 0.7143], ["H", "1a", 0.2286, 0.5934, 0.219], ["H", "1a", 0.2712, 0.4767, 0.966], ["H", "1a", 0.3865, 0.0672, 0.0847], ["H", "1a", 0.4761, 0.5323, 0.0547], ["H", "1a", 0.4701, 0.9505, 0.5225], ["H", "1a", 0.56, 0.2092, 0.5067], ["H", "1a", 0.5092, 0.7969, 0.13], ["H", "1a", 0.5455, 0.4317, 0.9259], ["H", "1a", 0.5307, 0.1157, 0.2099], ["H", "1a", 0.5631, 0.4372, 0.2856], ["H", "1a", 0.5182, 0.818, 0.2979], ["H", "1a", 0.5747, 0.4667, 0.6706], ["H", "1a", 0.6033, 0.6311, 0.5128], ["H", "1a", 0.6679, 0.1803, 0.9066], ["H", "1a", 0.7113, 0.8307, 0.914], ["H", "1a", 0.7378, 0.0357, 0.692], ["H", "1a", 0.7779, 0.6222, 0.6436], ["H", "1a", 0.8191, 0.6817, 0.8361], ["H", "1a", 0.8402, 0.8867, 0.6113], ["H", "1a", 0.7758, 0.0317, 0.3464], ["H", "1a", 0.8545, 0.3172, 0.216], ["H", "1a", 0.8677, 0.7049, 0.1696], ["H", "1a", 0.8913, 0.299, 0.6059], ["H", "1a", 0.8933, 0.5262, 0.3825], ["H", "1a", 0.9754, 0.3221, 0.9488], ["C", "1a", 0.0361, 0.3271, 0.5331], ["C", "1a", 0.0384, 0.455, 0.4083], ["C", "1a", 0.2064, 0.1018, 0.7073], ["C", "1a", 0.2214, 0.2334, 0.5694], ["C", "1a", 0.2209, 0.6476, 0.6627], ["C", "1a", 0.2273, 0.4943, 0.3176], ["C", "1a", 0.3115, 0.8249, 0.8616], ["C", "1a", 0.3216, 0.9535, 0.7319], ["C", "1a", 0.4116, 0.2746, 0.4787], ["C", "1a", 0.4138, 0.4049, 0.3542], ["C", "1a", 0.4379, 0.5235, 0.9531], ["C", "1a", 0.4439, 0.7009, 0.687], ["C", "1a", 0.4676, 0.6909, 0.8428], ["C", "1a", 0.4837, 0.8937, 0.6343], ["C", "1a", 0.5439, 0.0535, 0.1277], ["C", "1a", 0.5898, 0.8661, 0.1885], ["C", "1a", 0.6117, 0.6007, 0.626], ["C", "1a", 0.6945, 0.7764, 0.8288], ["C", "1a", 0.7094, 0.9109, 0.6835], ["C", "1a", 0.7173, 0.1409, 0.0127], ["C", "1a", 0.8289, 0.829, 0.1785], ["C", "1a", 0.8994, 0.2231, 0.0372], ["C", "1a", 0.9547, 0.2267, 0.1793], ["C", "1a", 0.9374, 0.0531, 0.2896], ["C", "1a", 0.9884, 0.9138, 0.2235], ["O", "1a", 0.0706, 0.1367, 0.7995], ["O", "1a", 0.2046, 0.8127, 0.9785]], "relaxed_in": "r²SCAN+rVV10", "starting_structure": "a measured one from the Crystallography Open Database"}, "values": {"sites": {"Rh": {"Vzz_1e21_V_per_m2": 6.33, "asymmetry": 0.11}, "H1": {"Vzz_1e21_V_per_m2": 2.75, "asymmetry": 0.02, "isotope": "2H", "quadrupole_coupling_size_MHz": 0.19, "highest_NQR_line_MHz": 0.143}, "H2": {"Vzz_1e21_V_per_m2": 2.75, "asymmetry": 0.04, "isotope": "2H", "quadrupole_coupling_size_MHz": 0.19, "highest_NQR_line_MHz": 0.144}, "H3": {"Vzz_1e21_V_per_m2": 2.84, "asymmetry": 0.03, "isotope": "2H", "quadrupole_coupling_size_MHz": 0.196, "highest_NQR_line_MHz": 0.149}, "H4": {"Vzz_1e21_V_per_m2": 2.86, "asymmetry": 0.08, "isotope": "2H", "quadrupole_coupling_size_MHz": 0.198, "highest_NQR_line_MHz": 0.152}, "H5": {"Vzz_1e21_V_per_m2": 2.78, "asymmetry": 0.03, "isotope": "2H", "quadrupole_coupling_size_MHz": 0.192, "highest_NQR_line_MHz": 0.145}, "H6": {"Vzz_1e21_V_per_m2": 2.76, "asymmetry": 0.03, "isotope": "2H", "quadrupole_coupling_size_MHz": 0.19, "highest_NQR_line_MHz": 0.144}, "H7": {"Vzz_1e21_V_per_m2": 2.78, "asymmetry": 0.06, "isotope": "2H", "quadrupole_coupling_size_MHz": 0.192, "highest_NQR_line_MHz": 0.147}, "H8": {"Vzz_1e21_V_per_m2": 2.83, "asymmetry": 0.03, "isotope": "2H", "quadrupole_coupling_size_MHz": 0.195, "highest_NQR_line_MHz": 0.148}, "H9": {"Vzz_1e21_V_per_m2": 2.65, "asymmetry": 0.02, "isotope": "2H", "quadrupole_coupling_size_MHz": 0.183, "highest_NQR_line_MHz": 0.138}, "H10": {"Vzz_1e21_V_per_m2": 2.86, "asymmetry": 0.02, "isotope": "2H", "quadrupole_coupling_size_MHz": 0.198, "highest_NQR_line_MHz": 0.149}, "H11": {"Vzz_1e21_V_per_m2": 2.79, "asymmetry": 0.01, "isotope": "2H", "quadrupole_coupling_size_MHz": 0.193, "highest_NQR_line_MHz": 0.145}, "H12": {"Vzz_1e21_V_per_m2": 2.88, "asymmetry": 0.06, "isotope": "2H", "quadrupole_coupling_size_MHz": 0.199, "highest_NQR_line_MHz": 0.152}, "H13": {"Vzz_1e21_V_per_m2": 2.73, "asymmetry": 0.02, "isotope": "2H", "quadrupole_coupling_size_MHz": 0.188, "highest_NQR_line_MHz": 0.142}, "H14": {"Vzz_1e21_V_per_m2": 2.81, "asymmetry": 0.02, "isotope": "2H", "quadrupole_coupling_size_MHz": 0.194, "highest_NQR_line_MHz": 0.147}, "H15": {"Vzz_1e21_V_per_m2": 2.74, "asymmetry": 0.02, "isotope": "2H", "quadrupole_coupling_size_MHz": 0.189, "highest_NQR_line_MHz": 0.143}, "H16": {"Vzz_1e21_V_per_m2": 2.9, "asymmetry": 0.06, "isotope": "2H", "quadrupole_coupling_size_MHz": 0.201, "highest_NQR_line_MHz": 0.154}, "H17": {"Vzz_1e21_V_per_m2": 2.7, "asymmetry": 0.02, "isotope": "2H", "quadrupole_coupling_size_MHz": 0.186, "highest_NQR_line_MHz": 0.141}, "H18": {"Vzz_1e21_V_per_m2": 2.79, "asymmetry": 0.03, "isotope": "2H", "quadrupole_coupling_size_MHz": 0.193, "highest_NQR_line_MHz": 0.146}, "H19": {"Vzz_1e21_V_per_m2": 2.8, "asymmetry": 0.04, "isotope": "2H", "quadrupole_coupling_size_MHz": 0.193, "highest_NQR_line_MHz": 0.147}, "H20": {"Vzz_1e21_V_per_m2": 2.83, "asymmetry": 0.07, "isotope": "2H", "quadrupole_coupling_size_MHz": 0.196, "highest_NQR_line_MHz": 0.15}, "H21": {"Vzz_1e21_V_per_m2": 2.68, "asymmetry": 0.01, "isotope": "2H", "quadrupole_coupling_size_MHz": 0.186, "highest_NQR_line_MHz": 0.14}, "H22": {"Vzz_1e21_V_per_m2": 2.8, "asymmetry": 0.0, "isotope": "2H", "quadrupole_coupling_size_MHz": 0.194, "highest_NQR_line_MHz": 0.146}, "H23": {"Vzz_1e21_V_per_m2": 2.84, "asymmetry": 0.03, "isotope": "2H", "quadrupole_coupling_size_MHz": 0.197, "highest_NQR_line_MHz": 0.149}, "H24": {"Vzz_1e21_V_per_m2": 2.77, "asymmetry": 0.02, "isotope": "2H", "quadrupole_coupling_size_MHz": 0.192, "highest_NQR_line_MHz": 0.145}, "H25": {"Vzz_1e21_V_per_m2": 2.77, "asymmetry": 0.01, "isotope": "2H", "quadrupole_coupling_size_MHz": 0.192, "highest_NQR_line_MHz": 0.144}, "H26": {"Vzz_1e21_V_per_m2": 2.77, "asymmetry": 0.02, "isotope": "2H", "quadrupole_coupling_size_MHz": 0.191, "highest_NQR_line_MHz": 0.144}, "H27": {"Vzz_1e21_V_per_m2": 2.75, "asymmetry": 0.02, "isotope": "2H", "quadrupole_coupling_size_MHz": 0.19, "highest_NQR_line_MHz": 0.144}, "H28": {"Vzz_1e21_V_per_m2": 2.82, "asymmetry": 0.07, "isotope": "2H", "quadrupole_coupling_size_MHz": 0.195, "highest_NQR_line_MHz": 0.15}, "H29": {"Vzz_1e21_V_per_m2": 2.91, "asymmetry": 0.05, "isotope": "2H", "quadrupole_coupling_size_MHz": 0.201, "highest_NQR_line_MHz": 0.153}, "H30": {"Vzz_1e21_V_per_m2": 2.89, "asymmetry": 0.06, "isotope": "2H", "quadrupole_coupling_size_MHz": 0.2, "highest_NQR_line_MHz": 0.153}, "H31": {"Vzz_1e21_V_per_m2": 2.82, "asymmetry": 0.07, "isotope": "2H", "quadrupole_coupling_size_MHz": 0.195, "highest_NQR_line_MHz": 0.149}, "C1": {"Vzz_1e21_V_per_m2": 3.17, "asymmetry": 0.14}, "C2": {"Vzz_1e21_V_per_m2": 2.99, "asymmetry": 0.15}, "C3": {"Vzz_1e21_V_per_m2": 3.23, "asymmetry": 0.85}, "C4": {"Vzz_1e21_V_per_m2": 2.51, "asymmetry": 0.39}, "C5": {"Vzz_1e21_V_per_m2": 0.47, "asymmetry": 0.57}, "C6": {"Vzz_1e21_V_per_m2": 3.24, "asymmetry": 0.05}, "C7": {"Vzz_1e21_V_per_m2": 4.05, "asymmetry": 0.67}, "C8": {"Vzz_1e21_V_per_m2": -0.118, "asymmetry": 0.52}, "C9": {"Vzz_1e21_V_per_m2": 2.93, "asymmetry": 0.13}, "C10": {"Vzz_1e21_V_per_m2": 2.82, "asymmetry": 0.21}, "C11": {"Vzz_1e21_V_per_m2": 0.46, "asymmetry": 0.73}, "C12": {"Vzz_1e21_V_per_m2": 0.35, "asymmetry": 0.91}, "C13": {"Vzz_1e21_V_per_m2": -0.39, "asymmetry": 0.92}, "C14": {"Vzz_1e21_V_per_m2": -0.55, "asymmetry": 0.69}, "C15": {"Vzz_1e21_V_per_m2": -0.89, "asymmetry": 0.61}, "C16": {"Vzz_1e21_V_per_m2": -0.71, "asymmetry": 0.73}, "C17": {"Vzz_1e21_V_per_m2": 0.46, "asymmetry": 0.85}, "C18": {"Vzz_1e21_V_per_m2": -0.89, "asymmetry": 0.99}, "C19": {"Vzz_1e21_V_per_m2": -0.78, "asymmetry": 0.88}, "C20": {"Vzz_1e21_V_per_m2": 2.18, "asymmetry": 0.36}, "C21": {"Vzz_1e21_V_per_m2": 2.18, "asymmetry": 0.35}, "C22": {"Vzz_1e21_V_per_m2": 2.4, "asymmetry": 0.28}, "C23": {"Vzz_1e21_V_per_m2": -0.66, "asymmetry": 0.92}, "C24": {"Vzz_1e21_V_per_m2": -0.76, "asymmetry": 0.66}, "C25": {"Vzz_1e21_V_per_m2": 2.2, "asymmetry": 0.38}, "O1": {"Vzz_1e21_V_per_m2": 11.3, "asymmetry": 0.97, "isotope": "17O", "quadrupole_coupling_size_MHz": 6.98, "highest_NQR_line_MHz": 1.85}, "O2": {"Vzz_1e21_V_per_m2": -11.0, "asymmetry": 0.74, "Vzz_axis": "at 81° to its shortest bond (to C)", "isotope": "17O", "quadrupole_coupling_size_MHz": 6.78, "highest_NQR_line_MHz": 1.87}}}, "ground_state": {"method": "r²SCAN+rVV10", "program": "dft", "energy_above_hull_meV_per_atom": 138, "magnetic_order": "none"}, "notes_on_the_results": {"notes": ["By Löwdin's projections, O1's p orbital along the axis of Vzz holds 1.41 electrons, and the two across it 1.70 each on average; O2's p orbital along the axis of Vzz holds 1.78 electrons, and the two across it 1.51 each on average. These counts move charge from anions to cations, so they compare only between sites with like neighbours, and to about 0.03 electron. In our tests such counts followed large changes of a gradient, but not always those of about 10%.", "Where the asymmetry is near 1, Vzz's sign and axis say little.", "The remaining notes are on the crystal's structure and ground state.", "Its volume ends 7% smaller than in the measured structure from which it began. The calculation leaves out thermal and zero-point expansion."]}, "run_times": {"this_property": ["r²SCAN+rVV10 single point with electric field gradients (59 atoms, 90 k-points): 30 s on 16 vCPUs (AMD EPYC).", "r²SCAN+rVV10 single point (59 atoms, 90 k-points): 49 s on 16 vCPUs (AMD EPYC).", "Together these used 21 vCPU-minutes."]}}